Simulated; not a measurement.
{"material": "amorphous SiO₂/largely crystalline HfO₂ with an oxide layer of 50% Be and 50% Nb, at 10.9×10¹⁴ cations/cm²", "family": "thinner and thicker dipole layers between amorphous silica and largely crystalline hafnia", "design": {"dopant": "Nb", "codopant": "Be", "share": 50, "cations": 12}, "added_cations_1e14_per_cm2": {"Be": 5.44, "Nb": 5.44}, "method": "Learned potentials made this structure. NEP89 quenched the two films, and PET-MAD relaxed them, and then, with every mass set to 25 u, melted the middle of the stack at 5000 K, held it at 3200 K for 4.5 ps, cooled it to 1400 K in 9 ps and then to 100 K, and relaxed it. r²SCAN at 500 eV (PAW, Γ point, dipole correction) then relaxed it for up to 12 steps, towards 0.12 eV/Å. Atoms tagged 0 stayed where the potentials put them, and those tagged 2 moved as one body. The undoped stacks' and crystalline oxides' values were calculated beforehand in the DFT code, with the same PAW files. A threshold shift is the vacuum step of a blank, which is the same stack with a layer of HfO₂, less this stack's. The blank's layer has as many cations as this one. What HSE06 adds to the blank is taken from a blank with eight. No cell was tested for whether bonds still join the silica to the hafnia.", "check_against_measurements": "At this dose the method failed its check. With La, Al and Y, mean shifts from the blank were 0.37 V off, where predicting no shift gives 0.29, though the three came out in the measured order. From the stack with no layer, which wasn't the check's zero, they were 0.20 V off. The measured values were interpolated or scaled from other doses, and the other elements and quantities are unchecked at this one. No measured shift was compared for Be. No measured shift was compared for Nb.", "limits": "There is no silicon channel, gate metal or fixed charge, and the layer was put at the interface by hand. The potentials have no explicit long-range electrostatics. PET-MAD's energies favour large dipoles more than r²SCAN's do, so it probably exaggerates differences between layers. The slab's free faces can set its gap. The melt's height is fixed by an assumed volume for each oxide, which the added thickness mostly repeats.", "note": "This is one small glass. Its step scatters from glass to glass by 0.6 to 1.2 V, depending on the layer, so only the mean of many is a prediction. A state's shares are as the DFT code divides it among the atoms, and another division would give other shares.", "zero_of_the_shifts": "The blank only adds HfO₂ to HfO₂, which should shift nothing, yet its vacuum step lies 0.41 ± 0.05 V from that of the stack with no layer, for an unknown cause. So the zero of these shifts is unsure by about that much, and those from the blank were mostly more negative than the measured ones. This layer's mean shift is negative from the blank and positive from the stack with no layer, so the calculation doesn't show which way it moves a threshold.", "threshold_shift_of_all_cells_V": {"mean": -0.128, "standard_error": 0.07, "cells": 126, "mean_from_the_stack_with_no_layer": 0.292}, "r2SCAN": {"vacuum_step_hafnia_less_silica_eV": -0.5, "slab_gap_eV": 3.057, "highest_filled_state_shares": {"O": 0.96, "Si": 0.0, "Hf": 0.04, "Nb": 0.0, "Be": 0.0}, "lowest_empty_state_shares": {"O": 0.33, "Si": 0.0, "Hf": 0.04, "Nb": 0.62, "Be": 0.01}, "threshold_shift_V": -1.422, "largest_force_left_eV_per_angstrom": 0.047, "dopants": {"Be": {"effective_coordination_number": 3.12, "oxygen_bond_angstrom": 1.552, "share_of_its_oxygens_on_Si": 0.21, "share_of_its_oxygens_on_Hf": 0.5}, "Nb": {"effective_coordination_number": 4.57, "oxygen_bond_angstrom": 1.921, "share_of_its_oxygens_on_Si": 0.15, "share_of_its_oxygens_on_Hf": 0.62}}, "Si_O_Si_bridges": 44, "oxygens_on_one_Si": 8, "O_O_bonds": 0}, "structure_from_the_learned_potentials": {"cell_angstrom": [10.5, 10.5, 30.0], "elements": "O O O O O O Si O Si Si Si O O O O O Si Si Si O O O O O O Si Si Si O O O Si O O O O Si O O O O Si O O O O Si Si O O Si Si O O Si O O O O O Si Si Si Si O O O Si O O O Si O O Hf O O Hf Hf Hf O O O Hf O O O O Hf O O O Hf O O Hf O O O O Hf O Hf O O Hf O O O O O O Hf Hf Hf O Hf Hf O O O Hf Hf O Hf O O O Hf O Hf O O O O O O O O Hf Hf O O Hf Nb O O Be O O O Be O O Be O Be O Be O O O O O Nb Nb O O Nb O O Nb O O Nb O Be", "tags": "010001100100101110101101100111011110100001101111011100001100000110101010222211121121122122122121222111221222211122111111122211121211212121222211111111111111111111111111111111111", "positions_angstrom": [[2.609, 7.785, 8.348], [6.46, 5.334, 11.516], [5.663, 5.964, 8.565], [4.306, 8.141, 6.4], [8.296, 1.01, 6.236], [6.909, 7.78, 12.06], [7.37, 2.436, 13.437], [8.242, 5.737, 7.56], [5.286, 4.387, 8.499], [9.475, 0.435, 12.427], [10.488, 8.053, 6.514], [6.395, 3.799, 7.489], [9.297, 3.712, 10.01], [2.153, 3.563, 5.78], [5.362, 3.601, 9.887], [1.278, 9.902, 9.416], [9.885, 4.624, 11.292], [8.825, 5.439, 6.074], [1.285, 8.287, 9.155], [3.838, 4.085, 7.837], [4.621, 0.706, 10.504], [3.305, 6.608, 12.008], [0.274, 1.742, 6.07], [6.767, 2.735, 11.95], [6.263, 8.54, 15.124], [6.728, 1.001, 6.567], [0.624, 3.317, 6.314], [4.104, 10.435, 11.864], [7.75, 6.982, 9.794], [9.698, 0.492, 10.831], [6.477, 1.127, 8.195], [5.736, 0.197, 9.37], [10.054, 3.802, 12.624], [6.844, 9.952, 10.338], [4.413, 3.871, 12.275], [6.797, 8.0, 7.584], [0.358, 3.524, 9.437], [1.538, 8.068, 5.996], [9.853, 0.628, 8.264], [2.889, 5.972, 6.325], [6.051, 10.086, 6.143], [2.277, 7.868, 11.917], [0.985, 2.054, 9.783], [4.785, 4.361, 5.42], [3.198, 0.741, 12.943], [0.867, 4.714, 10.47], [1.74, 0.979, 13.745], [0.231, 0.626, 9.602], [9.567, 6.902, 5.776], [8.738, 1.64, 13.187], [6.953, 9.387, 11.864], [7.554, 6.498, 11.31], [9.976, 4.324, 5.744], [4.895, 9.647, 8.464], [7.15, 6.618, 8.377], [6.222, 2.207, 5.583], [1.511, 7.891, 13.384], [1.253, 7.675, 10.665], [7.487, 4.775, 5.311], [0.604, 3.731, 7.868], [3.409, 4.463, 6.303], [5.507, 8.925, 7.146], [6.265, 3.812, 5.869], [5.794, 3.875, 11.398], [3.235, 9.123, 11.532], [0.049, 7.833, 8.166], [7.631, 3.88, 14.175], [2.859, 7.511, 6.764], [9.032, 5.96, 11.691], [9.984, 9.557, 6.165], [8.342, 9.76, 12.597], [9.77, 0.587, 6.657], [8.896, 3.626, 22.675], [1.903, 8.877, 22.682], [7.146, 10.291, 23.161], [3.646, 1.231, 24.689], [0.16, 5.331, 21.027], [3.661, 9.291, 19.098], [5.554, 2.36, 16.912], [5.398, 2.378, 24.263], [5.764, 5.145, 18.933], [1.657, 9.468, 19.556], [3.652, 8.922, 24.64], [8.978, 6.363, 20.431], [9.181, 1.433, 16.062], [1.899, 6.155, 22.873], [7.149, 6.482, 24.685], [7.208, 5.181, 21.045], [7.148, 5.04, 23.159], [1.899, 3.627, 22.678], [1.142, 2.749, 19.898], [5.401, 3.624, 22.676], [3.647, 10.29, 23.164], [3.703, 5.247, 21.041], [8.898, 8.875, 22.679], [7.328, 3.769, 19.398], [0.15, 6.481, 24.687], [5.397, 0.903, 22.875], [7.148, 1.232, 24.685], [5.535, 10.188, 19.163], [2.25, 4.932, 16.772], [0.093, 0.413, 21.044], [8.897, 2.378, 24.26], [3.649, 3.673, 24.634], [8.654, 5.244, 18.923], [1.9, 7.626, 24.265], [1.898, 0.905, 22.874], [0.148, 1.233, 24.687], [3.65, 6.48, 24.685], [3.172, 8.997, 17.207], [3.092, 0.898, 18.629], [9.746, 7.971, 19.462], [0.148, 10.292, 23.163], [3.648, 5.04, 23.159], [2.11, 8.693, 15.641], [3.723, 10.383, 20.994], [5.259, 1.416, 20.618], [1.891, 4.45, 20.415], [7.189, 10.415, 21.031], [0.591, 0.915, 17.897], [8.723, 10.329, 18.998], [5.399, 7.627, 24.261], [1.898, 2.378, 24.263], [0.147, 8.923, 24.638], [5.39, 6.247, 20.585], [5.708, 2.414, 18.865], [1.181, 3.045, 16.693], [8.898, 0.902, 22.872], [2.002, 1.096, 20.49], [5.396, 8.875, 22.676], [5.428, 10.437, 15.03], [7.147, 7.631, 20.368], [5.399, 6.152, 22.87], [6.304, 0.531, 16.652], [7.146, 8.924, 24.635], [0.472, 0.214, 13.03], [7.148, 3.675, 24.637], [5.788, 4.478, 16.281], [0.145, 3.674, 24.634], [0.148, 5.042, 23.16], [8.899, 7.627, 24.264], [8.899, 6.154, 22.873], [7.577, 3.227, 17.25], [8.754, 1.172, 20.665], [7.142, 9.164, 19.264], [7.173, 8.362, 17.637], [3.575, 2.406, 20.848], [5.154, 5.262, 17.578], [1.573, 2.541, 13.853], [1.778, 0.279, 15.258], [4.486, 7.633, 19.597], [0.835, 3.744, 13.366], [3.439, 4.414, 14.985], [1.858, 5.258, 18.628], [1.27, 6.525, 14.116], [0.392, 8.817, 16.927], [4.994, 7.821, 14.579], [1.57, 5.176, 13.404], [7.13, 7.846, 16.186], [4.019, 1.189, 15.915], [4.825, 6.301, 14.263], [9.655, 4.301, 16.278], [1.602, 6.626, 15.621], [7.109, 2.422, 20.925], [2.429, 1.574, 16.997], [9.778, 2.486, 17.263], [7.724, 6.461, 15.856], [4.002, 5.971, 16.902], [0.05, 9.45, 18.581], [3.54, 3.162, 17.308], [3.883, 8.9, 14.622], [3.534, 5.184, 13.247], [9.007, 2.476, 19.145], [6.256, 1.664, 14.303], [7.884, 4.652, 15.872], [5.57, 10.001, 12.624], [4.625, 5.339, 15.552]]}, "structure_after_r2SCAN": {"cell_angstrom": [10.5, 10.5, 30.0], "elements": "O O O O O O Si O Si Si Si O O O O O Si Si Si O O O O O O Si Si Si O O O Si O O O O Si O O O O Si O O O O Si Si O O Si Si O O Si O O O O O Si Si Si Si O O O Si O O O Si O O Hf O O Hf Hf Hf O O O Hf O O O O Hf O O O Hf O O Hf O O O O Hf O Hf O O Hf O O O O O O Hf Hf Hf O Hf Hf O O O Hf Hf O Hf O O O Hf O Hf O O O O O O O O Hf Hf O O Hf Nb O O Be O O O Be O O Be O Be O Be O O O O O Nb Nb O O Nb O O Nb O O Nb O Be", "tags": "010001100100101110101101100111011110100001101111011100001100000110101010222211121121122122122121222111221222211122111111122211121211212121222211111111111111111111111111111111111", "positions_angstrom": [[2.609, 7.785, 8.348], [6.679, 5.302, 11.489], [5.663, 5.964, 8.565], [4.306, 8.141, 6.4], [8.296, 1.01, 6.236], [7.112, 7.79, 12.05], [7.66, 2.451, 13.317], [8.242, 5.737, 7.56], [5.286, 4.387, 8.499], [9.692, 0.42, 12.43], [10.488, 8.053, 6.514], [6.395, 3.799, 7.489], [9.45, 3.695, 10.118], [2.153, 3.563, 5.78], [5.447, 3.609, 9.881], [1.337, 9.888, 9.35], [10.102, 4.682, 11.312], [8.825, 5.439, 6.074], [1.303, 8.273, 9.16], [3.838, 4.085, 7.837], [4.749, 0.711, 10.51], [3.535, 6.541, 11.923], [0.274, 1.742, 6.07], [7.041, 2.697, 11.821], [6.652, 8.544, 15.101], [6.728, 1.001, 6.567], [0.624, 3.317, 6.314], [4.27, 10.397, 11.854], [7.81, 6.993, 9.76], [9.872, 0.448, 10.834], [6.477, 1.127, 8.195], [5.797, 0.165, 9.361], [10.327, 4.0, 12.704], [6.948, 9.9, 10.272], [4.708, 3.796, 12.319], [6.797, 8.0, 7.584], [0.463, 3.513, 9.446], [1.538, 8.068, 5.996], [9.853, 0.628, 8.264], [2.889, 5.972, 6.325], [6.051, 10.086, 6.143], [2.501, 7.808, 11.866], [1.093, 2.034, 9.718], [4.785, 4.361, 5.42], [3.353, 0.707, 12.894], [1.038, 4.721, 10.414], [1.939, 0.937, 13.749], [0.314, 0.619, 9.552], [9.567, 6.902, 5.776], [9.077, 1.73, 13.113], [7.116, 9.396, 11.818], [7.728, 6.507, 11.28], [9.976, 4.324, 5.744], [4.895, 9.647, 8.464], [7.15, 6.618, 8.377], [6.222, 2.207, 5.583], [1.815, 7.843, 13.364], [1.38, 7.674, 10.676], [7.487, 4.775, 5.311], [0.604, 3.731, 7.868], [3.409, 4.463, 6.303], [5.507, 8.925, 7.146], [6.265, 3.812, 5.869], [6.022, 3.837, 11.353], [3.446, 9.07, 11.473], [0.049, 7.833, 8.166], [7.858, 3.91, 14.031], [2.859, 7.511, 6.764], [9.234, 6.035, 11.611], [9.984, 9.557, 6.165], [8.466, 9.838, 12.588], [9.77, 0.587, 6.657], [9.516, 3.572, 22.598], [2.523, 8.823, 22.605], [7.766, 10.237, 23.083], [4.266, 1.177, 24.612], [0.765, 5.28, 20.966], [4.27, 9.296, 19.005], [5.976, 2.386, 16.878], [6.018, 2.324, 24.186], [6.363, 5.183, 18.84], [2.27, 9.475, 19.49], [4.272, 8.868, 24.563], [9.586, 6.32, 20.377], [9.694, 1.339, 16.009], [2.519, 6.101, 22.795], [7.769, 6.428, 24.607], [7.81, 5.152, 20.963], [7.768, 4.986, 23.082], [2.519, 3.573, 22.601], [1.767, 2.722, 19.809], [6.021, 3.57, 22.599], [4.268, 10.236, 23.086], [4.326, 5.23, 20.962], [9.518, 8.821, 22.601], [7.904, 3.778, 19.31], [0.77, 6.427, 24.61], [6.017, 0.849, 22.798], [7.768, 1.178, 24.608], [6.141, 10.194, 19.101], [2.751, 4.956, 16.784], [0.687, 0.377, 20.942], [9.517, 2.324, 24.183], [4.27, 3.619, 24.557], [9.283, 5.212, 18.855], [2.52, 7.572, 24.187], [2.519, 0.851, 22.797], [0.768, 1.179, 24.61], [4.27, 6.426, 24.608], [3.722, 9.018, 17.119], [3.659, 0.903, 18.549], [10.316, 7.969, 19.455], [0.768, 10.238, 23.086], [4.269, 4.986, 23.081], [2.56, 8.69, 15.626], [4.339, 10.366, 20.912], [5.866, 1.409, 20.565], [2.508, 4.416, 20.371], [7.817, 10.387, 20.961], [1.12, 0.913, 17.832], [9.3, 10.329, 18.932], [6.019, 7.573, 24.183], [2.518, 2.324, 24.185], [0.768, 8.869, 24.561], [5.994, 6.256, 20.52], [6.252, 2.438, 18.811], [1.64, 3.097, 16.689], [9.518, 0.848, 22.795], [2.611, 1.077, 20.449], [6.017, 8.821, 22.598], [5.799, 10.438, 15.01], [7.748, 7.598, 20.29], [6.019, 6.098, 22.793], [6.712, 0.567, 16.591], [7.766, 8.87, 24.558], [0.664, 0.14, 13.062], [7.768, 3.621, 24.559], [6.248, 4.478, 16.214], [0.765, 3.62, 24.556], [0.768, 4.988, 23.083], [9.519, 7.573, 24.186], [9.519, 6.1, 22.795], [8.096, 3.256, 17.136], [9.353, 1.176, 20.594], [7.737, 9.145, 19.203], [7.751, 8.392, 17.547], [4.183, 2.389, 20.792], [5.69, 5.308, 17.514], [1.743, 2.494, 13.847], [2.13, 0.249, 15.242], [5.085, 7.638, 19.521], [1.108, 3.778, 13.428], [3.876, 4.406, 14.967], [2.398, 5.312, 18.631], [1.646, 6.507, 14.151], [0.896, 8.792, 16.937], [5.4, 7.828, 14.521], [1.942, 5.146, 13.47], [7.604, 7.867, 16.102], [4.417, 1.235, 15.846], [5.2, 6.312, 14.198], [10.08, 4.227, 15.978], [2.078, 6.626, 15.623], [7.712, 2.412, 20.838], [2.863, 1.593, 16.986], [10.221, 2.498, 17.132], [8.177, 6.47, 15.738], [4.514, 5.99, 16.858], [0.618, 9.452, 18.588], [4.004, 3.198, 17.317], [4.269, 8.883, 14.535], [3.892, 5.187, 13.24], [9.559, 2.46, 19.036], [6.609, 1.618, 14.193], [8.301, 4.658, 15.707], [5.75, 9.995, 12.578], [5.072, 5.342, 15.498]]}, "run_times": ["melt and quench of 2 cells with the learned potential PET-MAD, 64 runs (177 atoms): 2,100 to 5,420 s each on 4 vCPUs (AMD EPYC, Intel Xeon).", "r²SCAN relaxation, 127 runs (177 atoms): 115 to 738 s each on 16 vCPUs (AMD EPYC, Intel Xeon).", "HSE06 single point, 4 runs (177 atoms): 435 to 541 s each on 16 vCPUs (AMD EPYC)."]}